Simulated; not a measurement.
{"film": "amorphous Ga–Zn oxide (Ga:Zn = 1:5)", "defect": "one added H", "method": "Plane-wave PAW DFT in VASP 6.6.1, with the potentials In_d, Ga_d_GW, Zn, O and H, at 450 eV, in a periodic amorphous cell of about 72 metal atoms, made self-consistent at the one k-point (¼, ¼, ¼). Each run begins with a rough one in PBEsol, which in a charged cell gives a BRMIX warning, as it starts from neutral atoms. Every run is a single point at a structure that r²SCAN relaxed in our DFT code, in a cell that a learned potential had quenched. A defect's structure is a minimum from a search about one site. It needn't be the lowest there, nor its charge the stable one. The cell has one defect for about 100 O, and a uniform background cancels any charge. Its O are matched to the perfect film's by the least movement, which also names any vacant site, and a distance from the defect is from the nearest of that site and its H. r²SCAN and LAK are meta-GGAs, and HSE06 is a screened hybrid. A shift is a core electron's binding energy, as XPS sees it, less its element's mean in the perfect cell. An initial-state shift has no hole, and is that of the depth of r²SCAN's 1s level, for the metals too. A shift with the hole comes from the cost in total energy of taking an electron from one atom's O 1s, In 3d, Ga 2p or Zn 2p shell and out of the cell, while the valence electrons relax, without spin, and the atoms and the other core electrons are held. That cost less the 1s level's depth is set against its mean over eight O, or two atoms of that metal, drawn at random from the perfect cell, and the difference is added to the initial-state shift. A defect's cell is aligned with the perfect one on the levels of the half of the atoms that lie furthest from the defect. The atoms described are any hydroxyl's O, the nearest metal to any H on metal and, where electrons are trapped, the nearby metal or pair of metals whose spheres gain most s electrons in r²SCAN. Beside an H, those must also match the metals that hold the electrons in our DFT code. If that leaves no O or no metal, the most changed one is added, which is that within 4 Å whose 1s level the defect moves most, up or down. In, Ga and Zn count as bonded to O within 2.65, 2.35 and 2.5 Å, and to H within 2.45, 2.2 and 2.25, and H to O within 1.3.", "film's_making": "The film is modelled by 7 cubic, periodic and stoichiometric cells of 150 atoms, with no surface and no hydrogen of their own. A learned potential cooled each from a melt, at 30 K/ps from 1,900 to 700 K, at no pressure. Most compositions were cooled more slowly, but those like this one then tend to crystallise. 1 more of this film's cells was dropped for beginning to crystallise. r²SCAN relaxed the cells to zero pressure, though a cube keeps a shear stress of about 1 GPa, and aged them: it put a vacancy (neutral, and +2) or a proton at each O, or a hydride beside each metal atom, relaxed, undid that and relaxed again, and kept any form that was over 0.04 eV lower with no O–O or metal–metal bond. A wider search can still find lower ones. A sputtered or ALD film isn't made so, and its structure may differ.", "known_errors": "An initial-state shift can have the wrong sign beside a defect: in our first 450 or so defects, r²SCAN's hole added 0.4 to 1.0 eV at a hydroxyl, and took 0.3 to 1.0 eV from a metal with trapped electrons, 0.2 ± 0.1 from a hydride's metal and 0.1 ± 0.2 from an O beside a vacancy. Beside a charged defect that was alone, with no free carriers, the shifts would be roughly 0.2 eV higher for each positive charge and lower for each negative one, which can be 100% of them, and that isn't added. The few drawn atoms leave the zero of the shifts with a hole unsure by about 0.04 eV, or 8% of a shift of 0.5 eV. In five defects' cells, a cutoff of 600 eV or four k-points moved r²SCAN's shifts by at most 0.01 eV, or 2% of their mean size. Between gases, such shifts were within about 5% of those of PySCF with all electrons, though each metal had only two or three gases. No larger cell was tried, and no second code has repeated a film.", "lab_check": "Against hydroxyls' measured O 1s shifts in eight crystalline hydroxides and oxyhydroxides, r²SCAN's were 14% (0.16 eV) off on average, mostly too small, which passes our bar of 25%. LAK's and HSE06's were 12% off. In amorphous InGaZnO₄, ZnGa₂O₄ and ZnAl₂O₄, seven separations of O 1s from a metal's line, less the same in that metal's own oxide, were 92% (0.23 eV) off in r²SCAN, which misses that bar, though the sources themselves scatter by 0.1 to 0.3 eV. The shifts of metal–metal bonds in GaSe and InSe had the right sign and were 33% too small, but are too few for a test. No shift at a vacancy or a hydride was checked.", "series": "XPS shifts: added H atoms in amorphous Ga–Zn oxide (Ga:Zn = 1:5)", "cell": {"name": "cell 5, site 81", "atoms_with_no_defect": "Ga12 Zn60 O78", "side_Å": 12.34, "film's_density_g/cm³": 5.27}, "charge": "−1", "hydrogen_is": "H on metal", "atoms_within_4_Å_of_the_defect_or_described_below,_by_their_numbers_in_this_cell,_xyz_in_Å": "H 150: 0.00 0.00 0.00; Zn 27: -0.81 0.82 -1.20; Zn 35: 0.19 -1.73 0.01; Zn 37: 2.00 0.45 -0.86; O 100: 1.19 2.08 -0.19; O 132: -1.79 -1.92 0.32; O 91: 2.24 -1.43 -0.39; O 130: -1.10 -1.00 -2.32; Zn 48: -2.50 -0.32 1.14; O 139: -2.50 1.24 -0.10; O 141: 0.77 -2.24 1.91; O 81: -1.60 0.08 2.80; O 127: 1.83 0.22 -2.85; Zn 51: 1.29 2.77 1.60; Zn 30: -0.50 -1.47 3.13; O 143: -0.75 1.56 -3.04; Zn 25: 0.64 -1.30 -3.23; Zn 67: 2.74 -1.73 1.48; Zn 55: -2.48 -2.11 -1.52; O 76: 0.26 -3.43 -1.06; Zn 29: -2.55 2.87 0.95; O 145: 0.85 1.87 3.43", "about_this_form": ["This form came from a search for H on metal, which usually isn't the lowest at this charge: in r²SCAN a hydroxyl beside a metal–metal bond is often lower."], "atoms": [{"line": "O 1s of atom 100", "is": "the most changed O within 4 Å", "neighbours_(and_how_many_O_each_metal_has)": "Zn at 1.92 Å (4 O), Zn at 1.94 Å (4 O), Zn at 1.98 Å (4 O)", "from_the_defect_Å": 2.41, "in_the_perfect_film": "Zn at 1.98 Å (4 O), Zn at 1.99 Å (4 O), Zn at 2.02 Å (4 O), Zn at 2.27 Å (4 O)", "moved_from_there_Å": 0.38, "initial-state_shift_in_r²SCAN_eV": -0.7, "of_which_the_change_from_the_perfect_film_eV": -0.77, "shift_with_the_hole_eV": {"r²SCAN": -1.02, "LAK": -1.03, "HSE06": -1.08}}, {"line": "Zn 2p of atom 27", "is": "the nearest metal to an H on metal", "neighbours": "O at 1.98, 2.05 and 2.16 Å; H at 1.67 Å; nearest metal Zn at 2.85 Å", "from_the_defect_Å": 1.67, "in_the_perfect_film": "O at 1.99, 2.02, 2.03 and 2.14 Å; nearest metal Zn at 2.88 Å", "moved_from_there_Å": 0.32, "initial-state_shift_in_r²SCAN_eV": 0.42, "of_which_the_change_from_the_perfect_film_eV": 0.09, "shift_with_the_hole_eV": {"r²SCAN": 0.17, "LAK": 0.19, "HSE06": 0.15}}], "other_atoms_within_4_Å": {"columns": "the atom (and its neighbours), its distance from the defect in Å, its initial-state shift in r²SCAN, and the change in that from the perfect film, in eV", "rows": ["Zn 35 (4 O and 1 H, was 4 O) 1.74 -0.40 -0.07", "Zn 37 (4 O and 1 H, was 4 O) 2.22 -0.14 0.01", "O 132 (Zn4) 2.65 -0.47 -0.35", "O 91 (Zn4, was Zn3) 2.68 -0.48 0.00", "O 130 (Zn4) 2.76 -0.44 -0.34", "Zn 48 (4 O) 2.77 -0.27 -0.09", "O 139 (Zn4) 2.79 0.47 -0.20", "O 141 (Zn4) 3.04 -0.44 0.13", "O 81 (GaZn2) 3.23 -0.32 0.01", "O 127 (Zn4) 3.39 -0.53 -0.08", "Zn 51 (4 O) 3.45 -0.44 -0.27", "Zn 30 (4 O) 3.49 -0.22 0.10", "O 143 (Zn4) 3.50 -0.02 0.03", "Zn 25 (4 O) 3.54 -0.18 -0.01", "Zn 67 (5 O) 3.56 -0.23 0.16", "Zn 55 (4 O) 3.59 -0.52 -0.27", "O 76 (GaZn2) 3.60 -0.48 -0.18", "Zn 29 (4 O) 3.96 0.07 -0.01", "O 145 (GaZn3) 4.00 0.37 0.03"]}, "initial-state_shifts_in_r²SCAN_of_the_cell's_78_O": {"mean_change_from_the_perfect_film_of_the_11_within_4_Å_eV": -0.16, "greatest_eV": {"here": 0.93, "at_the_same_sites_in_the_perfect_film": 0.86}, "number_over_+0.8_eV": {"here": 2, "at_the_same_sites_in_the_perfect_film": 2}}, "rough_addition_to_the_shifts_beside_the_defect_if_it_were_alone,_with_no_background_or_free_carriers,_as_a_point_charge_in_the_film's_calculated_static_permittivity_eV": -0.24, "mean_seconds_for_one_hole_on_16_vCPUs,_with_the_last_two_starting_from_r²SCAN's_orbitals": {"the start in PBEsol": 158, "r²SCAN": 208, "LAK": 229, "HSE06": 1801}, "run_times": ["r²SCAN ground state, with core levels and field gradients, in VASP, 2 runs (150 to 151 atoms): 372 to 395 s each on 16 vCPUs (AMD EPYC).", "single points with a core hole in r²SCAN, then LAK, then HSE06, in VASP, 2 runs (151 atoms): 2,279 to 2,517 s each on 16 vCPUs (AMD EPYC).", "LAK ground state, with core levels and field gradients, in VASP (151 atoms): 401 s on 16 vCPUs (Intel Xeon).", "HSE06 ground state, with core levels and field gradients, in VASP (151 atoms): 2,219 s on 16 vCPUs (Intel Xeon)."]}